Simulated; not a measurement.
{"formula": "Ta2VTe2Se4", "space_group": "P3m1", "property": "orbital make-up of the electronic states", "method": {"name": "r²SCAN+rVV10, with Löwdin's projections of the states", "program": "our DFT code", "known_error": "In our tests on 61 crystals, our DFT code and VASP agreed within 0.05 eV on a centre and 1 point on a share nine times in ten, but another choice of orbitals often changes a share by 10 to 60% of itself, and typically moves a centre by 0.1 eV, or by 0.3 for an early metal's d and 0.7 for a metal's p."}, "notes": ["Our DFT code projects the states on free atoms' orbitals, made orthogonal by Löwdin's method, and our own script averages over energy, so counts and shares are approximate.", "A shell's centre is the mean energy of the middle 80% of its filled states, over all its element's atoms, and its marks are the means around their 10% and 90% points. Its count includes its share of the bonds, so a formally empty shell has one too.", "Energies are from the Fermi level, and states are counted down to −17 eV. A shell may have gaps between its marks, so its centre is a mean and needn't be a level. Weight in a distant band can pull a mark far out, and the centre too.", "Densities of states are of both spins, and are converged to about 5%, except beside narrow peaks and in dips. Those at the Fermi level are averaged over about 0.1 eV, so beside a steep edge they take in its tail.", "The rest of the states lies in shells that aren't named, such as most elements' outer s, or in no orbital, as between the atoms. Most metals' empty p shells aren't projected on, so their neighbours' counts and shares take in part of that weight.", "These states are calculated without spin–orbit coupling, which would split Se 4p, Ta 5d and Te 5p.", "The remaining notes are on the crystal's structure and ground state.", "Without a U, r²SCAN+rVV10 can turn an insulating sulfide or selenide with moments into a metal, as r²SCAN did GaV₄S₈ in our tests, though most such metals had no gap in HSE06 either.", "r²SCAN+rVV10 can give a metal moments that are too large, or that the real one lacks, and can choose the wrong order."], "caution": "The crystal's structure or ground state is in some doubt; see the notes after the results.", "structure": {"cell": {"a": 3.493, "c": 20.625}, "sites": [["Ta", "1a", 0, 0, 0], ["Ta", "1b", "1/3", "2/3", 0.3143], ["V", "1a", 0, 0, 0.6427], ["Te", "1b", "1/3", "2/3", 0.557], ["Te", "1b", "1/3", "2/3", 0.7285], ["Se", "1a", 0, 0, 0.2342], ["Se", "1a", 0, 0, 0.3945], ["Se", "1b", "1/3", "2/3", 0.0801], ["Se", "1b", "1/3", "2/3", 0.9197]], "relaxed_in": "r²SCAN+rVV10", "starting_structure": "a calculated one from the Alexandria database"}, "values": {"filled_shells": {"Ta 5d": {"electrons_per_atom": 3.8, "centre_eV": null, "lower_mark_eV": null, "upper_mark_eV": -0.5}, "V 3d": {"electrons_per_atom": 4.0, "centre_eV": -1.57, "lower_mark_eV": -4.6, "upper_mark_eV": -0.4}, "Te 5s": {"electrons_per_atom": 1.8, "centre_eV": -11.09, "lower_mark_eV": -12.3, "upper_mark_eV": -7.1}, "Te 5p": {"electrons_per_atom": 4.2, "centre_eV": -2.74, "lower_mark_eV": -5.0, "upper_mark_eV": -0.7}, "Se 4p": {"electrons_per_atom": 4.4, "centre_eV": -3.19, "lower_mark_eV": -5.3, "upper_mark_eV": -1.4}}, "states_at_the_fermi_level_per_eV_per_atom": 0.32, "mean_states_per_eV_per_atom_in_ranges_from_the_fermi_level": {"−1.5 to 0 eV": 0.64, "−0.3 to 0 eV": 0.35, "0 to 0.3 eV": 0.38, "0 to 1.5 eV": 0.34}, "shares_at_the_fermi_level_percent": {"Ta 5d": 65, "Se 4p": 16, "V 3d": 9, "Te 5p": 5, "the rest": 6}, "states_at_the_fermi_level_per_eV_per_atom_of_its_element": {"Ta 5d": 0.93, "V 3d": 0.25, "Te 5s": 0.001, "Te 5p": 0.065, "Se 4p": 0.11}}, "ground_state": {"method": "r²SCAN+rVV10", "program": "our DFT code", "energy_above_hull_meV_per_atom": 73, "magnetic_order": "ferromagnetic", "kind_of_order_is_decided_in_this_method": false}, "notes_on_the_results": {"notes": ["Part of Ta 5d lies far down, among the s bands, which pull its lower mark down to −8.7 eV, and can pull its centre too, which comes out at −3.03 eV, so neither is given as a value.", "Within 1.5 eV of the Fermi level the density of states, per eV and atom and averaged over about 0.1 eV, is highest (0.81) at −1.30 eV. Within 1.5 eV of the Fermi level it is lowest (0.11) at the upper end of that range.", "The remaining notes are on the crystal's structure and ground state.", "The magnetic order is undecided, since the lowest states are too close to rank with confidence."]}, "run_times": {"this_property": ["Our DFT code, r²SCAN+rVV10 single point with density of states (9 atoms, 432 k-points, 1,936-point k-mesh for the density of states, spin-polarised): 3.6 min on 16 vCPUs (AMD EPYC)."]}}